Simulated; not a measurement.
{"formula": "La3YGe2", "space_group": "Immm", "property": "orbital make-up of the electronic states", "method": {"name": "r²SCAN, with Löwdin's projections of the states", "program": "our DFT code", "known_error": "In our tests on 61 crystals, our DFT code and VASP agreed within 0.05 eV on a centre and 1 point on a share nine times in ten, but another choice of orbitals often changes a share by 10 to 60% of itself, and typically moves a centre by 0.1 eV, or by 0.3 for an early metal's d and 0.7 for a metal's p."}, "notes": ["Our DFT code projects the states on free atoms' orbitals, made orthogonal by Löwdin's method, and our own script averages over energy, so counts and shares are approximate.", "A shell's centre is the mean energy of the middle 80% of its filled states, over all its element's atoms, and its marks are the means around their 10% and 90% points. Its count includes its share of the bonds, so a formally empty shell has one too.", "Energies are from the Fermi level, and states are counted down to −12 eV, or −17 for La 5d, Y 4d, Ge 4s and Ge 4p. A shell may have gaps between its marks, so its centre is a mean and needn't be a level. Weight in a distant band can pull a mark far out, and the centre too.", "Densities of states are of both spins, and are converged to about 5%, except beside narrow peaks and in dips. Those at the Fermi level are averaged over about 0.1 eV, so beside a steep edge they take in its tail.", "The rest of the states lies in shells that aren't named, such as most elements' outer s, or in no orbital, as between the atoms. Most metals' empty p shells aren't projected on, so their neighbours' counts and shares take in part of that weight.", "The d shells of La and Y are wide enough to take in part of the neighbours' states, so their weight in the filled states and at the Fermi level can be too high.", "The f shell of La is empty in the free atom, so its count is mixed in from other states, and its weight in the filled states and at the Fermi level depends much on the projection.", "The remaining notes are on the crystal's structure and ground state.", "r²SCAN can give a metal moments that are too large, or that the real one lacks, and can choose the wrong order."], "values": {"filled_shells": {"La 5d": {"electrons_per_atom": 2.1, "centre_eV": -1.52, "lower_mark_eV": -5.0, "upper_mark_eV": -0.3}, "La 4f": {"electrons_per_atom": 0.1, "centre_eV": -1.13, "lower_mark_eV": -3.2, "upper_mark_eV": -0.2}, "Y 4d": {"electrons_per_atom": 2.0, "centre_eV": -1.46, "lower_mark_eV": -5.2, "upper_mark_eV": -0.2}, "Ge 4s": {"electrons_per_atom": 1.4, "centre_eV": -7.9, "lower_mark_eV": -8.2, "upper_mark_eV": -7.2}, "Ge 4p": {"electrons_per_atom": 3.1, "centre_eV": -1.74, "lower_mark_eV": -2.8, "upper_mark_eV": -0.8}}, "states_at_the_fermi_level_per_eV_per_atom": 0.66, "mean_states_per_eV_per_atom_in_ranges_from_the_fermi_level": {"−1.5 to 0 eV": 0.84, "−0.3 to 0 eV": 0.6, "0 to 0.3 eV": 0.87, "0 to 1.5 eV": 1.01}, "shares_at_the_fermi_level_percent": {"La 5d": 54, "Y 4d": 26, "Ge 4p": 8, "La 4f": 6, "the rest": 5}, "states_at_the_fermi_level_per_eV_per_atom_of_its_element": {"La 5d": 0.72, "La 4f": 0.082, "Y 4d": 1.04, "Ge 4s": 0.01, "Ge 4p": 0.17}}, "structure": {"cell": {"a": 4.51, "b": 4.687, "c": 16.816}, "sites": [["La", "2a", 0, 0, 0], ["La", "4j", 0.5, 0, 0.1824], ["Y", "2c", 0.5, 0.5, 0], ["Ge", "4j", 0.5, 0, 0.3707]], "relaxed_in": "r²SCAN", "starting_structure": "a calculated one from the Alexandria database"}, "ground_state": {"method": "r²SCAN", "program": "our DFT code", "energy_above_hull_meV_per_atom": 62, "magnetic_order": "antiferromagnetic"}, "notes_on_the_results": {"notes": ["Within 1.5 eV of the Fermi level the density of states, per eV and atom and averaged over about 0.1 eV, is highest (1.39) at the upper end of that range. Within 1.5 eV of the Fermi level it is lowest (0.54) at −0.25 eV."]}, "run_times": {"this_property": ["Our DFT code, r²SCAN single point with density of states (12 atoms, 192 k-points, 840-point k-mesh for the density of states, spin-polarised): 2.5 min on 16 vCPUs (AMD EPYC)."]}}